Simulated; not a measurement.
{"formula": "Zr5C4N", "space_group": "Immm", "property": "relaxed structure and formation energy", "method": {"name": "r²SCAN", "program": "dft", "known_error": "On alloys and other crystals with few anions or none in our tests, it missed measured formation enthalpies by 0.05 eV per atom and volumes by 1.5% on average. Its competing phases and elements may have used one too. Put on one zero, their energies agreed within 0.13 meV per atom in nine of ten, but about one magnetic run in fifty ended in another state."}, "notes": ["A learned potential took the relaxation's first steps, and DFT finished it. No distortion of lower symmetry was looked for, except any that an order of spins or orbitals brings, so the crystal may be unstable against one.", "The hull is built from a list of measured and predicted phases of these elements, in the same method. Most of those were relaxed by a learned potential and then loosely by DFT, which in a few left the potential's cell as it was.", "In our tests the cohesive energies of 22 transition metals missed by 0.4 eV per atom on average, and a compound carries its elements' errors in proportion.", "The states at the Fermi level are averaged over about 0.1 eV.", "A label such as Zr1 counts that element's sites, in the structure's order.", "The formation energy is relative to ω-Zr (lower in r²SCAN than its usual form), graphite and N₂ molecules.", "Our list of phases has no other structure of this formula, so none was compared."], "values": {"formation_energy_eV_per_atom": -1.232, "energy_above_hull_meV_per_atom": 0, "cohesive_energy_eV_per_atom": 7.6, "band_gap_eV": 0.0, "states_at_fermi_level_per_eV_per_atom": 0.16, "unenhanced_sommerfeld_coefficient_mJ_per_K2_per_mol_of_atoms": 0.38, "density_g_per_cm3": 6.68, "volume_Å3_per_atom": 12.88, "magnetic_order": "none", "dimensions_of_bonding": 3, "is_polar": false, "nearest_neighbours_Å": {"Zr–C": 2.31, "Zr–N": 2.34}, "neighbours": {"Zr1": "4 C at 2.33 Å, 2 N at 2.34 Å and 12 Zr at 3.32 Å [ZrC₄N₂ octahedron]", "Zr2": "6 C (2 at 2.34, 2 at 2.36 and 2 at 2.37 Å) and 12 Zr (5 at 3.30, 4 at 3.31 and 3 at 3.32 Å) [ZrC₆ octahedron]", "Zr3": "4 C (2 at 2.31 and 2 at 2.34 Å), 2 N at 2.36 Å and 12 Zr (5 at 3.30, 6 at 3.32 and 1 at 3.36 Å) [ZrC₄N₂ octahedron]", "C1": "6 Zr (2 at 2.33, 2 at 2.34 and 2 at 2.36 Å)", "C2": "6 Zr (2 at 2.31, 2 at 2.34 and 2 at 2.37 Å)", "N": "6 Zr (2 at 2.34 and 4 at 2.36 Å)"}, "lowest_mixture_of_other_formulas": [{"formula": "Zr6C5N", "space_group": "C2/m", "share_of_atoms": 0.6, "formation_energy_eV_per_atom": -1.196, "structure_is_from": "Alexandria"}, {"formula": "Zr4C3N", "space_group": "Pm-3m", "share_of_atoms": 0.4, "formation_energy_eV_per_atom": -1.285, "structure_is_from": "our own calculations"}], "energy_above_that_mixture_meV_per_atom": 0}, "structure": {"cell": {"a": 3.317, "b": 4.683, "c": 16.587}, "sites": [["Zr", "2a", 0, 0, 0], ["Zr", "4i", 0, 0, 0.2], ["Zr", "4i", 0, 0, 0.3988], ["C", "4j", 0.5, 0, 0.0987], ["C", "4j", 0.5, 0, 0.302], ["N", "2d", 0.5, 0, 0.5]], "relaxed_in": "r²SCAN", "before_relaxation": {"source": "a calculated one from the Alexandria database", "space_group": "Immm", "cell": {"a": 3.331, "b": 4.691, "c": 16.661}, "sites": [["Zr", "2a", 0, 0, 0], ["Zr", "4i", 0, 0, 0.2], ["Zr", "4i", 0, 0, 0.3988], ["C", "4j", 0.5, 0, 0.099], ["C", "4j", 0.5, 0, 0.3018], ["N", "2d", 0.5, 0, 0.5]]}}, "notes_on_the_results": {"notes": ["The relaxed crystal is itself among the listed phases, one from Alexandria.", "No lower state came from starting with parallel spins."]}, "run_times": {"relaxation_and_ground_state": ["The learned potential PET-MAD, first guess at the structure, which DFT may not use (10 atoms): 14 s on 4 vCPUs (AMD EPYC).", "r²SCAN single point, 5 runs (10 atoms): from 10 s (288 k-points, light settings) to 27 s (675 k-points) on 4 vCPUs (AMD EPYC), summing to 78 s.", "r²SCAN relaxation (10 atoms, 336 k-points, 5 steps): 9 s on 16 vCPUs (AMD EPYC).", "r²SCAN single point with band energies (10 atoms, 336 k-points, bands at 286 k-points): 10 s on 16 vCPUs (AMD EPYC).", "Together these used 11 vCPU-minutes."]}}